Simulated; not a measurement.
{"material": "amorphous La₂Si₂O₇", "defect": "Y in place of La", "method": "These results are calculated by density functional theory, in the hybrid HSE06 unless a key names another functional. The film is modelled by 6 periodic cells, with no surface, which were chosen from 8 for a low energy, a wide gap and few dangling bonds. First the learned potential PET-MAD-S 1.6 quenched them from the melt at about 70 K/ps, with springs to keep hot anions from pairing. r²SCAN then aged each by keeping whichever of over 100 local disturbances lowered it, and r²SCAN+rVV10 relaxed it to zero stress. Plain r²SCAN then relaxed its atoms once more. Each site is a random La atom of a cell. The film only relaxes about the defect, and isn't melted or annealed with it, so an impurity that was there during growth may be bonded otherwise. Our plane-wave PAW DFT code relaxed each charge at fixed volume and spin, first in r²SCAN (500 eV) from distorted starts and from the neighbouring charges' structures, and then in HSE06 (450 eV) from the best of those, at Γ. Spin–orbit coupling and zero-point motion are left out. Charged cells have Kumagai and Oba's correction, and vertical levels that of Gake et al., both in our own code, with the film's dielectric constants from perturbation theory in r²SCAN, at Γ in one to three of its cells.", "known_error": "In our tests, mostly on vacancies, H and main-group guests in oxides and nitrides, a site's thermodynamic level in HSE06 moved by 0.05 eV in VASP at the same structures (root mean square), by 0.2 in a cell four times as large, and by 0.2 with 60% more starts, which moved a mean of six sites by 0.1. Most hardly moved, and a few by 1 eV or more. Those starts moved HSE06's vertical levels by 0.4 eV, and formation energies in both HSE06 and r²SCAN by 0.2, apart from two sites in Si₃N₄. Where we compared them, HSE06's gaps of such cells lay from about 1.5 eV under measured ones (SiO₂ and AlN) to about 1 over (Nb₂O₅), so whether a level near an edge is in a real film's gap isn't settled.", "check_against_measurements": "In HSE06, eleven vertical levels in amorphous oxides were 0.9 eV from measured absorption, photoemission and detrapping energies (root mean square), which misses our bar of 0.6, though an absorption also has the attraction that these leave out. The error in a change was 1.2 eV, against 2.1 for predicting none. HSE06's thermodynamic levels in two silicate glasses failed against redox potentials in melts: under 80% of pairs were in order, and changes were worse than predicting none. A melt compensates each charge and these cells don't, and the errors follow the defect's charge, by about 1 eV for each unit.", "definitions": "A level is the Fermi level at which two relaxed charges are equal in energy, whatever barrier lies between them. A vertical level keeps the atoms of its first charge, and has no attraction between electron and hole. Each method's edges are its own highest filled and lowest empty levels of the same cell with nothing added. They can be tail states, and they and the film's own traps can lie on the miscoordinated atoms that a fast quench leaves. U is the level at which a charge gains an electron less that at which it loses one. It is given only at sites where every carrier is on or beside the defect, and the spin on the Y changes in both steps with no bond between anions made or broken, so its mean needn't be the difference of the mean levels. A carrier counts as spread if under about half of it lies in a sphere of 15 atoms' volume. So small a cell can't hold a shallow, hydrogen-like state. A state with no unpaired electron is spin-restricted. Each method has its own state of each charge, which is the lowest that it found, except that one with a spread carrier has to be 0.7 eV lower to count, and one with a carrier trapped elsewhere 0.5 eV. Charges that weren't tried can be lower, as the film itself can trap further carriers. A bond is any contact within 0.45 Å of the covalent radii's sum that no third atom bridges at over 80°. Formation energies have the Fermi level at the method's own valence edge, and exchange atoms with hcp Y and double hcp La. They leave out what the glass itself gained, where undoing the defect shows a gain. If the Y held all the change, its formal valence would be the charge plus 3. An atom's spin or share is that in its Voronoi cell.", "charges_tried": ["+1", "0", "−1"], "site": "1 of 6", "place_angstrom": [6.47, 0.7, 4.07], "bonds_of_the_La_that_was_there_in_r2scan": "O at 2.35, O at 2.41, O at 2.41, O at 2.48, O at 2.50, O at 2.66 Å", "the_host_cells_atoms_by_number_of_bonds_in_r2scan": {"La": {"6": 1, "7": 9, "8": 8, "9": 2}, "O": {"2": 4, "3": 41, "4": 25}, "Si": {"4": 20}}, "structure_before_relaxing_made_from_the_r2scan_host": {"lattice_angstrom": [[11.653, -0.298, -0.091], [-0.302, 11.568, 0.179], [-0.093, 0.178, 11.72]], "positions_angstrom": {"La1": [3.05, 7.36, 1.51], "La2": [3.47, 11.09, 6.94], "La3": [6.36, 5.7, 11.92], "La4": [8.95, 8.42, 9.09], "La5": [4.01, 3.7, 6.88], "La6": [3.03, 3.12, 10.58], "La7": [7.84, 4.84, 3.77], "La8": [9.63, 1.43, 6.59], "La9": [5.71, 7.01, 6.27], "La10": [9.17, 8.69, 0.76], "La11": [8.57, 8.97, 4.64], "La12": [1.83, 1.69, 4.44], "La13": [5.5, 8.92, 10.52], "La14": [0.8, 5.25, 5.15], "La15": [1.0, 9.19, 10.08], "La16": [8.25, 2.03, 0.75], "La17": [0.55, 9.43, 4.1], "La18": [9.4, 4.16, 9.6], "La19": [11.39, 0.55, 10.9], "O20": [3.84, 5.47, 2.42], "O21": [8.76, 4.33, 6.16], "O22": [4.44, 1.96, 8.68], "O23": [2.73, 4.1, 4.5], "O24": [10.22, 10.45, 3.8], "O25": [8.05, 2.73, 8.0], "O26": [0.82, 5.03, 11.79], "O27": [10.61, 6.12, 10.33], "O28": [3.31, 9.56, 11.32], "O29": [4.71, 10.83, 9.09], "O30": [1.0, 10.98, 5.93], "O31": [3.72, 4.87, 9.14], "O32": [5.69, 11.17, 6.44], "O33": [7.97, -0.02, 8.05], "O34": [0.23, 3.85, 2.39], "O35": [10.78, 2.97, 7.98], "O36": [6.52, 0.99, 10.16], "O37": [7.56, 9.22, 2.39], "O38": [1.23, 7.6, 6.42], "O39": [7.45, 6.61, 2.19], "O40": [8.63, 6.14, 8.18], "O41": [8.06, 11.12, 5.7], "O42": [10.46, 9.49, 10.63], "O43": [6.14, 7.95, 4.11], "O44": [10.28, 7.98, 2.83], "O45": [1.17, 2.32, 9.37], "O46": [5.41, 7.98, 1.34], "O47": [3.39, 6.13, 6.46], "O48": [8.51, 0.49, 2.81], "O49": [10.4, 10.99, 7.6], "O50": [1.55, 3.96, 7.16], "O51": [1.65, 11.4, 3.25], "O52": [1.45, 2.31, 0.5], "O53": [10.66, 6.03, 1.2], "O54": [1.34, 11.13, 11.65], "O55": [3.66, 11.09, 1.59], "O56": [4.09, 11.18, 4.22], "O57": [7.81, 4.11, 11.17], "O58": [0.66, 1.55, 6.87], "O59": [7.17, 2.53, 5.49], "O60": [6.12, 1.41, 1.72], "O61": [10.69, 6.03, 6.61], "O62": [3.95, 0.71, 10.83], "O63": [10.16, -0.5, 1.01], "O64": [0.85, 6.93, 3.27], "O65": [4.82, 3.41, 0.33], "O66": [7.3, 9.07, 7.2], "O67": [8.18, 6.73, 5.61], "O68": [11.04, 1.25, 2.76], "O69": [9.22, 3.16, 2.77], "O70": [10.53, 2.89, 11.73], "O71": [5.28, 4.91, 4.62], "O72": [1.35, 10.97, 8.48], "O73": [6.67, 3.88, 2.0], "O74": [4.08, 6.75, 11.0], "O75": [11.21, 8.07, 8.29], "O76": [10.62, 8.46, 5.73], "O77": [5.19, 7.18, 8.74], "O78": [3.65, 8.7, 6.68], "O79": [7.6, 7.63, 10.94], "O80": [2.58, 7.3, 8.74], "O81": [3.49, 1.66, 5.88], "O82": [9.09, 1.1, 10.24], "O83": [4.41, 2.93, 3.01], "O84": [7.55, 10.25, 10.46], "O85": [6.26, 4.59, 7.09], "O86": [11.2, 2.86, 4.73], "O87": [2.76, 9.1, 3.09], "O88": [10.27, 5.47, 3.82], "O89": [0.98, 7.61, 11.83], "Si90": [9.04, 5.86, 6.67], "Si91": [5.41, 2.85, 1.72], "Si92": [0.38, 3.47, 0.78], "Si93": [0.31, 11.45, 7.35], "Si94": [5.01, 0.74, 9.56], "Si95": [6.53, 7.95, 2.53], "Si96": [10.01, -0.03, 2.56], "Si97": [7.11, 10.66, 6.96], "Si98": [7.39, 3.51, 6.77], "Si99": [7.89, 0.19, 9.69], "Si100": [11.33, 7.54, 6.81], "Si101": [3.9, 6.44, 9.42], "Si102": [0.68, 2.85, 7.93], "Si103": [2.75, 7.46, 7.09], "Si104": [-0.1, 6.41, 11.7], "Si105": [10.93, 6.48, 2.76], "Si106": [3.11, 10.69, 3.06], "Si107": [4.08, 4.46, 3.64], "Si108": [2.93, 11.05, 11.85], "Si109": [10.71, 2.8, 3.18], "Y110": [6.47, 0.7, 4.07]}}, "gap_in_hse06_ev": 6.17, "gap_in_r2scan_ev": 4.92, "levels": [{"charges": "+1/0", "above_valence_edge_in_hse06_ev": 0.38, "below_conduction_edge_in_hse06_ev": 5.79, "above_valence_edge_in_r2scan_ev": 0.13, "notes_on_hse06": ["Here the spin changes on the atoms beside the Y, and hardly on the Y itself."]}, {"charges": "0/−1", "above_valence_edge_in_hse06_ev": 5.91, "below_conduction_edge_in_hse06_ev": 0.26, "above_valence_edge_in_r2scan_ev": 5.0}], "vertical_levels": [{"from_charge": "+1", "to_charge": "0", "above_valence_edge_in_hse06_ev": 2.46, "below_conduction_edge_in_hse06_ev": 3.7}, {"from_charge": "−1", "to_charge": "0", "above_valence_edge_in_hse06_ev": 4.63, "below_conduction_edge_in_hse06_ev": 1.53}], "states_in_hse06": [{"charge": "+1", "unpaired_electrons": 1, "carriers": "on or beside the defect", "lowest_of_the_charges_tried_at_fermi_levels": "below 0.38 eV", "formation_energy_in_r2scan_ev": 0.01, "correction_included_in_hse06_ev": 0.03, "bonds_of_the_added_Y": "O at 2.19, O at 2.25, O at 2.31, O at 2.33, O at 2.44, O at 2.52 Å", "atoms_with_most_spin": [{"atom": "O48", "spin": 0.56, "from_the_added_atom_angstrom": 2.5, "bonds": "Si at 1.68, Y at 2.52, La at 2.69 Å"}, {"atom": "O69", "spin": 0.39, "from_the_added_atom_angstrom": 3.8, "bonds": "Si at 1.63, La at 2.59, La at 2.63 Å"}], "other_minima": [{"uncorrected_energy_over_this_in_hse06_ev": -0.39, "unpaired_electrons": 1, "carriers": "some trapped elsewhere in the film"}, {"uncorrected_energy_over_this_in_hse06_ev": -0.35, "unpaired_electrons": 1, "carriers": "some trapped elsewhere in the film"}, {"uncorrected_energy_over_this_in_hse06_ev": 0.36, "unpaired_electrons": 1}], "unpaired_electrons_tried_in_either_method": [1], "starts": {"HSE06": 4, "r²SCAN": 10}, "largest_force_ev_per_angstrom": 0.038, "relaxed_positions_of_atoms_that_moved_over_0.15_angstrom": {"La16": [8.18, 2.0, 0.61], "O48": [8.68, 0.78, 2.95], "O51": [1.79, 11.42, 3.34], "O56": [4.3, 11.21, 4.14], "O60": [6.23, 1.41, 2.04], "O63": [10.08, -0.36, 1.01], "O65": [4.91, 3.19, 0.39], "O68": [11.24, 1.24, 2.8], "O69": [9.21, 2.91, 2.85], "O71": [5.32, 5.06, 4.54], "O88": [10.21, 5.37, 3.71], "Si96": [10.15, 0.06, 2.56], "Y110": [6.51, 0.69, 4.22]}}, {"charge": "0", "unpaired_electrons": 0, "lowest_of_the_charges_tried_at_fermi_levels": "above 0.38 eV and below 5.91 eV", "formation_energy_in_r2scan_ev": 0.14, "bonds_of_the_added_Y": "O at 2.21, O at 2.26, O at 2.28, O at 2.31, O at 2.39, O at 2.47 Å", "unpaired_electrons_tried_in_either_method": [0], "starts": {"HSE06": 2, "r²SCAN": 8}, "largest_force_ev_per_angstrom": 0.043, "relaxed_positions_of_atoms_that_moved_over_0.15_angstrom": {"O51": [1.87, 11.47, 3.37], "O56": [4.41, 11.14, 4.11], "O60": [6.18, 1.47, 2.02], "O65": [4.86, 3.27, 0.38], "Si106": [3.29, 10.72, 3.06], "Y110": [6.64, 0.64, 4.13]}}, {"charge": "−1", "unpaired_electrons": 1, "carriers": "on or beside the defect", "lowest_of_the_charges_tried_at_fermi_levels": "above 5.91 eV", "formation_energy_in_r2scan_ev": 5.14, "correction_included_in_hse06_ev": 0.19, "bonds_of_the_added_Y": "O at 2.27, O at 2.30, O at 2.36, O at 2.37, O at 2.48, O at 2.56 Å", "atoms_with_most_spin": [{"atom": "Y110", "spin": 0.38}, {"atom": "La11", "spin": 0.22, "from_the_added_atom_angstrom": 3.7, "bonds": "O at 2.39, O at 2.46, O at 2.47, O at 2.48, O at 2.52, O at 2.72, O at 2.83, O at 2.86 Å"}], "other_minima": [{"uncorrected_energy_over_this_in_hse06_ev": -0.34, "unpaired_electrons": 1, "carriers": "some trapped elsewhere in the film"}], "unpaired_electrons_tried_in_either_method": [1], "starts": {"HSE06": 2, "r²SCAN": 9}, "largest_force_ev_per_angstrom": 0.007, "relaxed_positions_of_atoms_that_moved_over_0.15_angstrom": {"O32": [5.77, 11.37, 6.47], "O41": [8.2, 11.2, 5.82], "O43": [6.15, 7.75, 4.01], "O49": [10.48, 11.03, 7.74], "O59": [7.3, 2.47, 5.43], "O60": [6.15, 1.4, 1.97], "O65": [4.88, 3.26, 0.37], "Y110": [6.64, 0.48, 4.1]}}]}